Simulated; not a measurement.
{"series": "Guests making the same hops into vacancies of amorphous Ti₃₈B₂₅N₃₇, in which only the guest changes", "guest": "Ta", "host": "amorphous Ti₃₈B₂₅N₃₇", "what": "One Ta atom on a site of Ti, hopping into a vacancy of that site's element beside it. A real glass needn't diffuse by vacancies, which can close up, above all when it's warm.", "method": "Plane-wave PAW DFT in our DFT code, in neutral cells at the host's own lattice, with a Gaussian smearing of 0.1 eV and no vibrational terms. r²SCAN relaxed the atoms to about 0.025 eV/Å, and ran climbing-image elastic bands to 0.06, at the one k-point (¼, ¼, ¼) and without the program's default test that a top has only one unstable direction. Its energies are single points with a search for lower electronic states, on a shifted 2×2×2 mesh, with a smooth cutoff centred on 510 eV, and are extrapolated to no smearing. PBEsol and RPBE have the same structures, scaled to the host's volume in that functional, with no relaxation or search of their own, so a very low barrier can come out negative. They start from r²SCAN's state, or for a foreign guest from V to Ni afresh, with a moment on it.", "search": "The learned potential PET-MAD-S 1.6 tried 24 random vacancies, each with up to three of its nearest like atoms. 24 stayed open at both ends of a hop with a barrier, and each took its easiest such hop. r²SCAN ran 12 of them for the host's own atom, and these are among those that it confirmed. So they aren't a fair sample of all its sites, and probably favour that atom over a guest. A guest starts from that atom's band. The potential also relaxed three bowed paths for it, and r²SCAN ran the lowest that went another way, if that was about as low. Other neighbours' hops, and the vacancy's way back round the guest, weren't tried.", "definitions": "The substitution energy is that of exchanging a host atom for the guest, with both elements as reservoirs. It and the binding count from any lower state to which the host relaxed once its atom was put back (host_settled_by_eV). A vacancy's formation energy is against its own element too. The binding is positive where the guest makes the vacancy cheaper to form. The barrier is the path's top over its start. The activation over the host's own atom is the guest's barrier, less that atom's on the same hop and less the binding. An element's reference is its crystal, relaxed in each functional: body-centred cubic Ta; hexagonal close-packed Ti. A rate is (kT/h) exp(−barrier/kT), with that prefactor assumed, for a guest that is already at the start. It ignores the hop back, and so is no rate of diffusion. Neighbours lie within 0.45 Å of the sum of the two covalent radii. Charges and volumes are Bader's, and are null where the program warned of unstable basins at or beside the guest, and for Be, whose charges proved erratic. Moments are Hirshfeld's, and in a host that is otherwise no magnet a small one on the cell alone may be an artefact. atoms_near lists those within 3.6 Å of the guest, by their x, y and z from it in Å. band is at the one k-point, and gives each image's distance of the guest from its start in Å, and its energy in eV. Of the other bands, an unfinished one was usually stopped as too high, so its top is no saddle, and one to no well ends under 0.05 eV below its top. band's_warnings are the program's own codes. estimated_change_at_a_relaxed_volume_eV comes from the pressures and the bulk modulus, and isn't included in any value.", "lab_check": "This sort of host hasn't been checked. In metallic glasses, changes between guests in the main method's mean activation over the host's own atom missed those in measured activation energies of diffusion by 105% of their size.", "known_errors": "Sites differ, and one guest's barriers in one host scatter by a median 60% of their mean. A missed path leaves a barrier too high. Twice as many bowed paths from another seed moved 48 barriers by a mean of 0.000 eV (0.0% of their mean size). Going from the one k-point to the mesh moved 1309 barriers of voids and vacancies by a mean of 0.05 eV (5% of their mean size), and a 3×3×3 mesh then moved 16 voids' barriers by a mean of 0.02 eV (1% of their mean size). VASP's r²SCAN, on the same structures, differed from 23 barriers by a mean of 0.005 eV (0.5% of their mean size). The test of a top's order left 13 voids' barriers unchanged, 12 of them in metallic glasses. Three more, in trial cells of nitrides, gave no comparison, as the repeat found a lower start. No larger cell was tried.", "the_host": {"cells": "3 periodic cells with no surface, chosen from four or five for a low energy and no strong Bragg peak, though so small a cell can be partly ordered or demixed. Learned potentials quenched them from the melt (NEP89, under 1 GPa, at about 7 and 8 K/ps; PET-MAD-S 1.6 at about 300 K/ps), with springs to keep hot anions from pairing. The learned PET-MAD-S 1.6 annealed each briefly and kept whichever of 400 or more local disturbances, swaps of unlike atoms among them, lowered it, and r²SCAN relaxed it to about zero stress. Such a glass can still settle further, and a deposited film can be more porous, less pure or crystalline.", "atoms_in_a_cell": {"B": 30, "N": 45, "Ti": 45}, "in_r²SCAN_without_spin": {"density_g_cm3": 4.27, "one_cell's_rough_bulk_modulus_GPa": 180, "states_at_the_Fermi_level_per_eV_and_atom": 0.31, "mean_Bader_charges_e": {"B": 0.27, "N": -1.88, "Ti": 1.7}}}, "over_the_hops": {"on_Ti_sites": {"substitution_energy_eV": {"count": 4, "mean": {"r²SCAN": 1.2, "PBEsol": 1.09, "RPBE": 1.07}, "r²SCAN's_range": [0.81, 1.48], "r²SCAN's_standard_error": 0.15, "methods'_agreement_beyond_0.05_eV": {"on_each_member's_sign": {"agree": 4, "disagree": 0}, "on_each_pair's_order": {"agree": 6, "disagree": 0}}}, "binding_to_the_vacancy_eV": {"count": 4, "mean": {"r²SCAN": 0.1, "PBEsol": 0.12, "RPBE": 0.08}, "r²SCAN's_range": [0.01, 0.18], "r²SCAN's_standard_error": 0.03, "methods'_agreement_beyond_0.05_eV": {"on_each_member's_sign": {"agree": 3, "disagree": 0, "too_close_to_tell": 1}, "on_each_pair's_order": {"agree": 3, "disagree": 0, "too_close_to_tell": 3}}}, "barrier_eV": {"count": 4, "mean": {"r²SCAN": 1.72, "PBEsol": 1.76, "RPBE": 1.69}, "r²SCAN's_range": [0.92, 2.57], "r²SCAN's_standard_error": 0.38, "methods'_agreement_beyond_0.05_eV": {"on_each_member's_sign": {"agree": 4, "disagree": 0}, "on_each_pair's_order": {"agree": 6, "disagree": 0}}}, "activation_over_the_host's_own_atom_eV": {"count": 4, "mean": {"r²SCAN": 0.42, "PBEsol": 0.4, "RPBE": 0.44}, "r²SCAN's_range": [0.1, 0.81], "r²SCAN's_standard_error": 0.15, "methods'_agreement_beyond_0.05_eV": {"on_each_member's_sign": {"agree": 4, "disagree": 0}, "on_each_pair's_order": {"agree": 6, "disagree": 0}}}}}, "hops": [{"hop": 1, "cell": 1, "between_sites_of": "Ti", "barrier_eV": {"r²SCAN": 2.12, "PBEsol": 2.03, "RPBE": 2.03}, "end_over_start_eV": {"r²SCAN": 0.22, "PBEsol": 0.12, "RPBE": 0.26}, "substitution_energy_eV": {"r²SCAN": 0.81, "PBEsol": 0.72, "RPBE": 0.71}, "binding_to_the_vacancy_eV": {"r²SCAN": 0.09, "PBEsol": 0.07, "RPBE": 0.07}, "activation_over_the_host's_own_atom_eV": {"r²SCAN": 0.44, "PBEsol": 0.39, "RPBE": 0.45}, "barrier_of_the_host's_own_atom_eV": {"r²SCAN": 1.59, "PBEsol": 1.57, "RPBE": 1.51}, "vacancy's_formation_energy_with_no_guest_eV": {"PBEsol": 3.95, "RPBE": 3.15}, "log10_of_the_hop's_rate_per_s": {"100 °C": {"r²SCAN": -15.7, "PBEsol": -14.5, "RPBE": -14.5, "spread": 1.2}, "400 °C": {"r²SCAN": -2.7, "PBEsol": -2.0, "RPBE": -2.0, "spread": 0.7}}, "in_r²SCAN": {"with_no_vacancy": {"distance_from_the_site_Å": 0.0, "neighbours": {"B": {"count": 2, "shortest_Å": 2.35, "mean_Å": 2.35}, "N": {"count": 4, "shortest_Å": 2.07, "mean_Å": 2.17}, "Ti": {"count": 9, "shortest_Å": 2.77, "mean_Å": 3.08}}, "charge_e": 1.57, "volume_Å³": 13.9, "moment_μB": 0.0}, "at_the_start": {"neighbours": {"B": {"count": 2, "shortest_Å": 2.31, "mean_Å": 2.32}, "N": {"count": 4, "shortest_Å": 2.09, "mean_Å": 2.17}, "Ti": {"count": 7, "shortest_Å": 2.73, "mean_Å": 3.02}}, "charge_e": 1.74, "volume_Å³": 13.6, "moment_μB": 0.0, "atoms_near": "N -1.01 -1.56 0.96; N -1.35 1.19 1.09; N -0.73 1.64 -1.26; N 1.73 1.45 0.41; B 0.16 -0.96 -2.10; B 2.15 0.13 0.90; Ti 0.15 2.72 0.16; Ti -0.66 -2.72 -0.68; Ti -2.55 -0.37 1.42; Ti -1.78 0.36 -2.36; Ti 2.19 -1.74 -1.04; Ti 1.58 -1.48 2.42; Ti -2.52 2.27 -0.24; B 0.69 -2.46 -2.52"}, "at_the_top": {"neighbours": {"B": {"count": 3, "shortest_Å": 2.14, "mean_Å": 2.48}, "N": {"count": 4, "shortest_Å": 2.01, "mean_Å": 2.26}, "Ti": {"count": 9, "shortest_Å": 2.81, "mean_Å": 3.31}}, "charge_e": 1.93, "volume_Å³": 13.5, "moment_μB": 0.0, "atoms_near": "N -1.40 1.25 -0.72; B -0.68 -1.64 -1.21; N 1.85 -0.71 -0.83; N 1.19 1.01 1.50; B 1.51 -0.32 1.97; N -1.82 0.72 1.86; B -0.70 -0.57 -2.63; Ti -0.40 2.33 1.53; Ti 1.49 -2.47 0.01; N 0.20 0.52 -2.93; Ti -2.60 -0.32 -1.45; Ti 1.33 -1.35 -2.68; N 2.32 1.92 -1.50; B 0.04 -3.07 -1.54; Ti -1.33 -3.13 0.49; Ti 2.45 2.46 0.43; Ti -3.04 1.78 0.62; N -1.98 -2.21 2.02"}, "moving_most_across_the_top": "the guest", "at_the_end": {"neighbours": {"B": {"count": 2, "shortest_Å": 2.28, "mean_Å": 2.35}, "N": {"count": 5, "shortest_Å": 2.02, "mean_Å": 2.15}, "Ti": {"count": 8, "shortest_Å": 2.86, "mean_Å": 3.07}}, "charge_e": 2.18, "volume_Å³": 11.4, "moment_μB": 0.0, "cell's_moment_μB": 0.4}, "jump_Å": 2.47, "neighbours_left_behind": 7, "other_atoms_that_moved_over_1_Å": [], "band": [[0.0, 0.0], [0.1, 0.29], [0.3, 0.87], [0.8, 1.91], [1.3, 2.17], [1.9, 1.51], [2.4, 0.55], [2.5, 0.31]], "moved_with_spin": false, "rise_in_the_cell's_pressure_from_start_to_top_GPa": 0.19, "estimated_change_at_a_relaxed_volume_eV": {"barrier": 0.0}}}, {"hop": 2, "cell": 2, "between_sites_of": "Ti", "barrier_eV": {"r²SCAN": 2.57, "PBEsol": 2.85, "RPBE": 2.58}, "end_over_start_eV": {"r²SCAN": -0.19, "PBEsol": -0.11, "RPBE": -0.04}, "substitution_energy_eV": {"r²SCAN": 1.48, "PBEsol": 1.32, "RPBE": 1.33}, "binding_to_the_vacancy_eV": {"r²SCAN": 0.18, "PBEsol": 0.18, "RPBE": 0.17}, "activation_over_the_host's_own_atom_eV": {"r²SCAN": 0.81, "PBEsol": 0.87, "RPBE": 0.89}, "barrier_of_the_host's_own_atom_eV": {"r²SCAN": 1.58, "PBEsol": 1.79, "RPBE": 1.52}, "vacancy's_formation_energy_with_no_guest_eV": {"r²SCAN": 2.52, "PBEsol": 2.88, "RPBE": 2.03}, "log10_of_the_hop's_rate_per_s": {"100 °C": {"r²SCAN": -21.8, "PBEsol": -25.5, "RPBE": -21.9, "spread": 3.7}, "400 °C": {"r²SCAN": -6.1, "PBEsol": -8.2, "RPBE": -6.1, "spread": 2.1}}, "in_r²SCAN": {"with_no_vacancy": {"distance_from_the_site_Å": 0.0, "neighbours": {"B": {"count": 5, "shortest_Å": 2.3, "mean_Å": 2.54}, "N": {"count": 4, "shortest_Å": 2.0, "mean_Å": 2.11}, "Ti": {"count": 6, "shortest_Å": 3.02, "mean_Å": 3.23}}, "charge_e": 2.07, "volume_Å³": 12.3, "moment_μB": 0.0}, "at_the_start": {"neighbours": {"B": {"count": 5, "shortest_Å": 2.32, "mean_Å": 2.55}, "N": {"count": 4, "shortest_Å": 2.02, "mean_Å": 2.07}, "Ti": {"count": 5, "shortest_Å": 3.1, "mean_Å": 3.26}}, "charge_e": 2.29, "volume_Å³": 11.9, "moment_μB": 0.0, "atoms_near": "N -0.33 -1.90 -0.62; N -0.82 0.81 -1.69; N -1.10 0.34 1.74; N 1.90 -0.09 0.91; B 2.00 1.17 0.10; B 0.48 0.37 -2.28; B 1.92 0.74 -1.54; B -0.36 1.55 2.24; B 1.00 2.57 0.30; N -0.05 2.68 1.33; Ti -1.48 -1.37 -2.35; Ti 1.43 -0.61 2.77; Ti -2.14 -1.31 1.99; Ti 1.53 -1.90 -2.15; N 0.50 -0.66 -3.31; B -0.25 -3.20 -1.32; N 0.79 1.37 3.18; Ti 0.26 2.78 -2.23"}, "at_the_top": {"neighbours": {"B": {"count": 4, "shortest_Å": 2.33, "mean_Å": 2.54}, "N": {"count": 3, "shortest_Å": 1.97, "mean_Å": 1.99}, "Ti": {"count": 5, "shortest_Å": 3.13, "mean_Å": 3.51}}, "charge_e": 2.03, "volume_Å³": 15.5, "moment_μB": 0.6, "cell's_moment_μB": 1.0, "moment's_size_in_each_method_μB": {"r²SCAN": 0.6, "PBEsol": 0.1, "RPBE": 0.5}, "atoms_near": "N 0.03 -0.18 -1.96; N -0.40 -0.75 1.80; N 0.67 1.48 1.17; B 1.88 1.37 0.16; B 0.47 0.42 2.29; B 2.65 -0.22 -0.02; B 1.32 -0.81 -2.33; N -2.93 0.25 -0.69; Ti 1.17 1.62 -2.41; B 2.81 -0.48 -1.70; N 2.06 2.49 -0.82; N 0.49 -3.23 -0.92; N 3.04 -1.25 0.89; Ti -1.25 -2.52 1.93; N 1.71 0.19 3.01; N -0.47 2.97 -1.84; B -2.47 1.61 2.05; Ti -0.54 2.61 2.41"}, "moving_most_across_the_top": "the guest", "at_the_end": {"neighbours": {"B": {"count": 2, "shortest_Å": 2.42, "mean_Å": 2.47}, "N": {"count": 5, "shortest_Å": 2.07, "mean_Å": 2.13}, "Ti": {"count": 7, "shortest_Å": 2.91, "mean_Å": 3.33}}, "charge_e": 2.31, "volume_Å³": 11.8, "moment_μB": 0.0}, "jump_Å": 2.77, "neighbours_left_behind": 9, "other_atoms_that_moved_over_1_Å": [], "band": [[0.0, 0.0], [0.4, 0.47], [0.9, 1.51], [1.5, 2.77], [2.2, 1.35], [2.6, 0.27], [2.8, -0.12]], "moved_with_spin": false, "rise_in_the_cell's_pressure_from_start_to_top_GPa": 0.5, "estimated_change_at_a_relaxed_volume_eV": {"barrier": -0.03}}}, {"hop": 3, "cell": 2, "between_sites_of": "Ti", "barrier_eV": {"r²SCAN": 0.92, "PBEsol": 0.81, "RPBE": 0.94}, "end_over_start_eV": {"r²SCAN": -0.72, "PBEsol": -0.73, "RPBE": -0.73}, "substitution_energy_eV": {"r²SCAN": 1.36, "PBEsol": 1.22, "RPBE": 1.22}, "binding_to_the_vacancy_eV": {"r²SCAN": 0.01, "PBEsol": 0.04, "RPBE": 0.02}, "activation_over_the_host's_own_atom_eV": {"r²SCAN": 0.34, "PBEsol": 0.27, "RPBE": 0.34}, "barrier_of_the_host's_own_atom_eV": {"r²SCAN": 0.56, "PBEsol": 0.5, "RPBE": 0.58}, "vacancy's_formation_energy_with_no_guest_eV": {"r²SCAN": 2.94, "PBEsol": 3.47, "RPBE": 2.65}, "log10_of_the_hop's_rate_per_s": {"100 °C": {"r²SCAN": 0.5, "PBEsol": 1.9, "RPBE": 0.2, "spread": 1.7}, "400 °C": {"r²SCAN": 6.3, "PBEsol": 7.1, "RPBE": 6.1, "spread": 1.0}}, "in_r²SCAN": {"with_no_vacancy": {"distance_from_the_site_Å": 0.0, "neighbours": {"B": {"count": 3, "shortest_Å": 2.23, "mean_Å": 2.47}, "N": {"count": 5, "shortest_Å": 2.09, "mean_Å": 2.19}, "Ti": {"count": 8, "shortest_Å": 2.82, "mean_Å": 3.09}}, "charge_e": 1.84, "volume_Å³": 11.8, "moment_μB": 0.0}, "at_the_start": {"neighbours": {"B": {"count": 3, "shortest_Å": 2.27, "mean_Å": 2.45}, "N": {"count": 6, "shortest_Å": 2.0, "mean_Å": 2.31}, "Ti": {"count": 7, "shortest_Å": 2.85, "mean_Å": 3.16}}, "charge_e": 2.1, "volume_Å³": 11.5, "moment_μB": 0.0, "atoms_near": "N -1.14 -1.49 0.70; N 1.22 -0.02 1.69; N 0.44 -0.38 -2.05; N 0.93 1.89 -0.64; B -0.01 2.21 0.52; B -1.94 -0.37 1.34; N -2.01 1.12 -1.20; B 2.42 -0.64 0.99; N 2.42 -1.44 -0.22; Ti -2.61 -0.79 -0.82; Ti -2.26 1.72 0.73; Ti 1.45 -1.99 -1.80; Ti 2.42 1.73 0.99; N -1.74 0.31 2.61; Ti 1.80 1.22 -2.40; Ti -0.67 2.66 -1.76; N 0.74 3.05 1.46; N 0.33 -3.29 -1.09"}, "at_the_top": {"neighbours": {"B": {"count": 3, "shortest_Å": 2.48, "mean_Å": 2.71}, "N": {"count": 6, "shortest_Å": 1.97, "mean_Å": 2.2}, "Ti": {"count": 6, "shortest_Å": 2.74, "mean_Å": 3.21}}, "charge_e": 2.44, "volume_Å³": 11.1, "moment_μB": 0.0, "cell's_moment_μB": 0.5, "atoms_near": "N 0.07 -1.43 -1.35; N -1.86 0.34 0.59; N 2.05 0.27 -0.46; N 0.78 1.60 1.39; N -0.17 1.23 -2.00; B 2.06 1.17 0.72; N 1.14 -1.20 1.93; B 0.84 -2.49 -0.70; Ti 1.39 0.10 -2.36; B -2.18 1.63 1.08; B 1.27 -2.48 1.14; Ti -1.64 -2.55 -1.22; Ti -2.89 1.09 -1.08; B -1.49 -2.73 1.02; Ti 3.04 -1.16 0.64; Ti 1.63 0.47 2.86; Ti -2.66 -1.09 1.67; B -0.06 -3.38 0.58; N -3.09 -1.02 -1.52"}, "moving_most_across_the_top": "the guest", "at_the_end": {"neighbours": {"B": {"count": 5, "shortest_Å": 2.41, "mean_Å": 2.51}, "N": {"count": 5, "shortest_Å": 2.03, "mean_Å": 2.16}, "Ti": {"count": 6, "shortest_Å": 2.96, "mean_Å": 3.12}}, "charge_e": 2.25, "volume_Å³": 11.1, "moment_μB": 0.0}, "jump_Å": 2.64, "neighbours_left_behind": 11, "other_atoms_that_moved_over_1_Å": [], "band": [[0.0, 0.0], [0.3, 0.17], [1.0, 0.11], [1.3, 0.07], [1.8, 0.93], [2.3, 0.01], [2.5, -0.47], [2.6, -0.64]], "band's_warnings": ["neb_end_point"], "moved_with_spin": false, "rise_in_the_cell's_pressure_from_start_to_top_GPa": -0.38, "estimated_change_at_a_relaxed_volume_eV": {"barrier": -0.01}}}, {"hop": 4, "cell": 3, "between_sites_of": "Ti", "barrier_eV": {"r²SCAN": 1.26, "PBEsol": 1.37, "RPBE": 1.2}, "end_over_start_eV": {"r²SCAN": -0.92, "PBEsol": -0.85, "RPBE": -0.9}, "substitution_energy_eV": {"r²SCAN": 1.17, "PBEsol": 1.1, "RPBE": 1.03}, "binding_to_the_vacancy_eV": {"r²SCAN": 0.1, "PBEsol": 0.2, "RPBE": 0.08}, "activation_over_the_host's_own_atom_eV": {"r²SCAN": 0.1, "PBEsol": 0.06, "RPBE": 0.08}, "barrier_of_the_host's_own_atom_eV": {"r²SCAN": 1.06, "PBEsol": 1.11, "RPBE": 1.04}, "vacancy's_formation_energy_with_no_guest_eV": {"PBEsol": 3.96, "RPBE": 3.14}, "log10_of_the_hop's_rate_per_s": {"100 °C": {"r²SCAN": -4.1, "PBEsol": -5.6, "RPBE": -3.3, "spread": 2.3}, "400 °C": {"r²SCAN": 3.7, "PBEsol": 2.9, "RPBE": 4.1, "spread": 1.2}}, "in_r²SCAN": {"with_no_vacancy": {"distance_from_the_site_Å": 0.0, "neighbours": {"B": {"count": 3, "shortest_Å": 2.4, "mean_Å": 2.43}, "N": {"count": 4, "shortest_Å": 2.0, "mean_Å": 2.07}, "Ti": {"count": 6, "shortest_Å": 2.71, "mean_Å": 2.91}}, "charge_e": 1.73, "volume_Å³": 12.1, "moment_μB": 0.0}, "at_the_start": {"neighbours": {"B": {"count": 3, "shortest_Å": 2.39, "mean_Å": 2.46}, "N": {"count": 4, "shortest_Å": 1.98, "mean_Å": 2.06}, "Ti": {"count": 5, "shortest_Å": 2.86, "mean_Å": 2.98}}, "charge_e": 1.98, "volume_Å³": 12.1, "moment_μB": 0.0, "atoms_near": "N -0.79 -0.11 -1.81; N -1.67 0.27 1.08; N 1.56 -1.34 -0.45; N 1.52 1.40 -0.53; B -1.41 -1.05 1.61; B 0.31 2.31 -0.68; B 1.27 0.10 2.21; Ti -1.57 2.21 0.92; Ti 0.96 -1.22 -2.45; Ti 2.95 0.07 -0.16; Ti 0.67 -2.84 0.72; Ti 1.82 2.34 1.22; N 2.67 0.53 1.91; N 0.03 3.32 0.44; B -1.43 -0.73 -2.96; N 0.21 2.60 -2.14"}, "at_the_top": {"neighbours": {"B": {"count": 3, "shortest_Å": 2.16, "mean_Å": 2.66}, "N": {"count": 4, "shortest_Å": 2.01, "mean_Å": 2.05}, "Ti": {"count": 6, "shortest_Å": 2.88, "mean_Å": 3.26}}, "charge_e": 2.17, "volume_Å³": 12.4, "moment_μB": 0.0, "atoms_near": "N -0.62 1.00 -1.63; N 1.98 -0.41 -0.32; N -0.32 -2.03 -0.21; N -0.93 1.28 1.34; B -1.03 -0.06 1.90; B 0.72 -2.51 -1.19; Ti 1.61 -2.09 1.16; Ti 1.65 -0.24 -2.35; B -0.89 0.18 -2.81; Ti -1.59 -2.18 1.46; N 2.06 2.32 -0.36; N 0.68 -2.08 -2.55; B 2.02 0.61 2.69; B 1.03 3.29 -0.58; Ti -1.09 3.17 1.12; Ti 3.41 0.98 0.06"}, "moving_most_across_the_top": "the guest", "at_the_end": {"neighbours": {"B": {"count": 3, "shortest_Å": 2.35, "mean_Å": 2.55}, "N": {"count": 5, "shortest_Å": 2.1, "mean_Å": 2.17}, "Ti": {"count": 7, "shortest_Å": 2.88, "mean_Å": 3.08}}, "charge_e": 2.06, "volume_Å³": 11.7, "moment_μB": 0.0}, "jump_Å": 2.64, "neighbours_left_behind": 8, "other_atoms_that_moved_over_1_Å": [], "band": [[0.0, 0.0], [0.2, 0.34], [0.7, 1.02], [1.1, 1.29], [1.4, 1.19], [1.6, 1.19], [2.0, 1.06], [2.5, -0.23], [2.6, -0.86]], "moved_with_spin": false, "rise_in_the_cell's_pressure_from_start_to_top_GPa": -0.17, "estimated_change_at_a_relaxed_volume_eV": {"barrier": 0.0}}}], "run_times": ["r²SCAN relaxations and elastic bands in our DFT code, for a hop into a vacancy, 4 runs (119 atoms): 24 to 37 s each on one H200.", "searches for lower electronic states, and single points in r²SCAN, PBEsol and RPBE, in our DFT code, 6 runs (119 to 120 atoms): 26 to 88 s each on one H200.", "a search for paths on the learned potential PET-MAD-S 1.6, 4 runs (119 atoms): 820 to 1,004 s each on 4 vCPUs (AMD EPYC).", "r²SCAN relaxations and elastic bands in our DFT code, for a hop into a vacancy, 4 runs (119 atoms): 29 to 45 s each on one H100.", "searches for lower electronic states, and single points in r²SCAN, PBEsol and RPBE, in our DFT code, 9 runs (119 to 120 atoms): 33 to 98 s each on one H100.", "r²SCAN relaxations in our DFT code, of a guest on the host's site, 4 runs (120 atoms): 101 to 109 s each on 8 vCPUs (AMD EPYC, Intel Xeon).", "r²SCAN relaxation of an element's crystal in our DFT code, 2 runs (1 to 2 atoms): 11 to 12 s each on 8 vCPUs (AMD EPYC).", "PBEsol relaxation of an element's crystal in our DFT code, 2 runs (1 to 2 atoms): 8 s each on 8 vCPUs (AMD EPYC).", "RPBE relaxation of an element's crystal in our DFT code, 2 runs (1 to 2 atoms): 8 to 9 s each on 8 vCPUs (AMD EPYC)."]}